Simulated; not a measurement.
{"formula": "Li2ErSbS4", "space_group": "P2/m", "property": "relaxed structure and formation energy", "method": {"name": "r²SCAN", "program": "our DFT code", "known_error": "On compounds of trivalent lanthanides with 4f in the core in our tests, it missed measured volumes by 1.5% and five formation enthalpies by 0.1 eV per atom on average. Its competing phases and elements may have used any of our builds. Put on one zero, their energies agreed within 0.13 meV per atom in nine of ten, but about one magnetic run in fifty ended in another state."}, "notes": ["A learned potential took the relaxation's first steps, and DFT finished it. No distortion of lower symmetry was looked for, except any that an order of spins or orbitals brings, so the crystal may be unstable against one.", "The values with spin–orbit coupling rest on a further run, with no atom moved. All the others leave it out.", "The hull is built from a list of measured and predicted phases of these elements, in the same method. Most of those were relaxed by a learned potential and then loosely by DFT, which in a few left the potential's cell as it was.", "A label such as Li1 counts that element's sites, in the structure's order.", "The formation energy is relative to bcc Li, hcp Er (taken without spin, though weak 5d moments would lower that metal by about 20 meV per atom in r²SCAN with 4f frozen), rhombohedral Sb and orthorhombic S₈.", "Our list of phases has no other structure of this formula, so none was compared.", "Er is calculated as trivalent, with its 4f electrons held in the core, so their moment and levels are left out. Its PAW file is pslibrary's, regenerated with an added f projector that was set by agreement with VASP.", "Holding 4f in the core leaves false steps in formation energy from one lanthanide to the next. The energy above the hull mostly cancels these steps. A frozen 4f shell overstates the lanthanides' contraction. In our r²SCAN tests against measured cells, insulators' volumes were typically 2% too large with Pr or Nd and 1 to 2% too small with Dy to Tm, against 0.5% too large with Y, La or Lu.", "The gap in r²SCAN is typically 20 to 30% too narrow, by our tests.", "Its values with spin–orbit coupling are our DFT code's without it, plus the changes that VASP finds in r²SCAN, since our DFT code can't add it with our PAW files that hold 4f electrons in the core."], "values": {"formation_energy_eV_per_atom": -1.431, "energy_above_hull_meV_per_atom": 30, "band_gap_eV": 1.74, "gap_is_direct": false, "least_direct_gap_eV": 2.1, "density_g_per_cm3": 4.43, "volume_Å3_per_atom": 20.22, "magnetic_order_without_4f_moments": "none", "formation_energy_with_spin_orbit_eV_per_atom": -1.424, "band_gap_with_spin_orbit_eV": 1.69, "least_direct_gap_with_spin_orbit_eV": 2.05, "dimensions_of_bonding": 3, "is_polar": false, "nearest_neighbours_Å": {"Li–S": 2.7, "Er–S": 2.71, "Sb–S": 2.73}, "neighbours": {"Li1": "6 S (4 at 2.70 and 2 at 2.73 Å) [LiS₆ octahedron]", "Li2": "6 S (4 at 2.73 and 2 at 2.75 Å) [LiS₆ octahedron]", "Er": "6 S at 2.71 Å [ErS₆ octahedron]", "Sb": "6 S (2 at 2.73 and 4 at 2.74 Å) [SbS₆ octahedron]", "S1": "2 Er at 2.71 Å, 3 Li at 2.73 Å and 1 Sb at 2.73 Å", "S2": "3 Li (2 at 2.70 and 1 at 2.75 Å), 1 Er at 2.71 Å and 2 Sb at 2.74 Å"}, "shortest_distances_of_other_pairs_Å": {"Li–Er": 3.82, "Li–Sb": 3.82, "Li–Li": 3.87, "Er–Er": 3.87, "Sb–Sb": 3.87, "Er–Sb": 3.9}, "lowest_mixture_of_other_formulas": [{"formula": "LiErS2", "space_group": "R-3m", "share_of_atoms": 0.5, "formation_energy_eV_per_atom": -2.135, "structure_is_from": "the Materials Project"}, {"formula": "LiSbS2", "space_group": "Pnma", "share_of_atoms": 0.5, "formation_energy_eV_per_atom": -0.787, "structure_is_from": "our own calculations"}], "energy_above_that_mixture_meV_per_atom": 30}, "structure": {"cell": {"a": 6.579, "b": 3.871, "c": 6.763, "beta": 110.09}, "sites": [["Li", "1a", 0, 0, 0], ["Li", "1f", 0, 0.5, 0.5], ["Er", "1e", 0.5, 0.5, 0], ["Sb", "1g", 0.5, 0, 0.5], ["S", "2m", 0.252, 0, 0.7519], ["S", "2n", 0.2474, 0.5, 0.244]], "relaxed_in": "r²SCAN", "before_relaxation": {"source": "a calculated one from the Alexandria database", "space_group": "P2/m", "cell": {"a": 6.588, "b": 3.887, "c": 6.783, "beta": 110.07}, "sites": [["Li", "1a", 0, 0, 0], ["Li", "1f", 0, 0.5, 0.5], ["Er", "1e", 0.5, 0.5, 0], ["Sb", "1g", 0.5, 0, 0.5], ["S", "2m", 0.2509, 0, 0.7519], ["S", "2n", 0.2462, 0.5, 0.2442]]}}, "notes_on_the_results": {"notes": ["Through its 6 S, Li1 shares edges with 6 Li, 4 Er and 2 Sb, and corners with 6 Sb. Through its 6 S, Li2 shares edges with 6 Li, 2 Er and 4 Sb, and corners with 6 Er. Through its 6 S, Er shares edges with 6 Li, 2 Er and 4 Sb, and corners with 6 Li. Through its 6 S, Sb shares edges with 6 Li, 4 Er and 2 Sb, and corners with 6 Li.", "No moments survive from a start with parallel spins.", "The band gap is indirect, from the zone-boundary point k = (0, 0.5, 0) to the zone-boundary point k = (0.5, 0, 0). The least direct gap lies at the zone-boundary point k = (0, 0, 0.5). Here k is in the reciprocal axes of the conventional cell.", "In VASP's r²SCAN, the gap with spin–orbit coupling is 1.69 eV, against 1.75 eV without it."]}, "run_times": {"relaxation_and_ground_state": ["The learned potential PET-OMat, first guess at the structure, which DFT may not use (8 atoms): 9 s on 4 vCPUs (AMD EPYC).", "Our DFT code, r²SCAN single point, 2 runs (8 atoms): 11 s (54 k-points, spin-polarised) and 20 s (240 k-points) on 4 vCPUs.", "Our DFT code, r²SCAN relaxation (8 atoms, 54 k-points, 6 steps): 11 s on 4 vCPUs (Intel Xeon).", "Our DFT code, r²SCAN single point with band energies, 3 runs (8 atoms, 54 k-points): from 7 s (bands at 10 k-points) to 20 s (bands at 39 k-points) on 4 vCPUs, summing to 46 s."]}}